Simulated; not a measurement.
{"formula": "Y2Si2O7", "space_group": "C2/m", "property": "point defect", "of": {"defect": "O vacancy", "site": ["O", "2c", 0, 0, 0.5]}, "method": {"name": "r²SCAN supercell at one k-point, searched from several starting structures in PBEsol, corrected for its size, and set against HSE06's band edges", "program": "VASP 6.6.1, with our DFT code for the band edges and the permittivity, and pydefect 0.10.1 for the correction", "known_error": "Seven anion vacancies' levels were 0.6 eV from measured ones on average; formation energies were 0.5 eV off for Schottky and Frenkel pairs, nearly all in halides, and a like calculation of neutral oxygen vacancies was 0.8 eV off."}, "notes": ["Charges from +2 to 0 were calculated, in a supercell of 66 atoms whose images lie 9.5 Å apart. There, at one mean-value k-point, away from Γ, VASP relaxed nine defect structures with PBEsol, and then, with r²SCAN, the best at each charge that the defect held. A relaxation stops, often at its first step in the second functional, once it is predicted to gain under 4 meV more in the first or 8 meV in the second, and that gain is counted. One that runs out of steps may have up to 50 meV left. The size correction (after Kumagai and Oba) uses a static permittivity of 8.1 to 9.4 by axis. Of three sites it is on the one that is lowest at a charge of +2, by 1.70 and 2.65 eV in PBEsol. Its other charges were started only there, and on another site its levels may differ.", "The remaining notes are on the crystal's structure and ground state.", "The gap in r²SCAN is typically 20 to 30% too narrow, by our tests."], "caution": "Some of these results are doubtful; see the notes after them.", "values": {"host_band_gap_eV": 6.59, "stable_charges": [2, 0], "further_charges_may_be_stable": true, "transition_levels": [{"charges": "+2/0", "above_valence_band_eV": 4.11, "below_conduction_band_eV": 2.49}], "formation_energy_with_fermi_level_at_valence_band_top_eV": {"+2": -6.82, "0": 1.4}, "formation_energy_with_fermi_level_in_mid_gap_eV": -0.22, "growth_for_these_energies": {"favours_the_defect": "most", "chemical_potentials_from_elements_at_0_K_eV": {"O": -4.66}, "in_equilibrium_with": ["elemental Si", "solid Y₂SiO₅ from the Materials Project"]}, "opposite_growth": {"chemical_potentials_from_elements_at_0_K_eV": {"O": -1.1}, "in_equilibrium_with": ["O₂ gas at 1000 K and 1 bar"], "adds_to_formation_energy_eV": 3.56}}, "structure": {"cell": {"a": 6.884, "b": 8.992, "c": 4.732, "beta": 101.8}, "sites": [["Y", "4g", 0, 0.3065, 0], ["Si", "4i", 0.2179, 0, 0.4128], ["O", "2c", 0, 0, 0.5], ["O", "4i", 0.3798, 0, 0.7144], ["O", "8j", 0.2357, 0.1489, 0.2224]], "relaxed_in": "r²SCAN", "starting_structure": "a measured one from the Crystallography Open Database"}, "ground_state": {"method": "r²SCAN", "program": "our DFT code", "energy_above_hull_meV_per_atom": 0, "magnetic_order": "none"}, "notes_on_the_results": {"notes": ["Aligned by the mean electrostatic potential, HSE06's valence-band top lies 0.82 eV below r²SCAN's, and its conduction-band bottom 0.33 eV above r²SCAN's, whose gap is 5.44 eV with the supercell's settings. Unless it is said below, a deep level stays put while those edges move, so its depth changes by that edge's shift.", "The level (+2/0) takes more than one electron at once (negative U), and there the charge +1 lies 1.42 eV higher with its electron self-trapped (and its self-interaction taken out).", "At a charge of +2, its 2 nearest Si (at first 1.64 Å away) move about 0.9 Å outwards. At a charge of 0, its 2 nearest Si (at first 1.64 Å away) move about 0.3 Å inwards.", "No run was made at a negative charge, since the search stops where PBEsol shows no level of the defect's own for more electrons, so such a state isn't ruled out.", "These further numbers aren't settled. The distortion that traps the electron costs 1.29 eV, so that its light would peak at 4.23 eV.", "With the Fermi level at the valence-band top, the formation energy is −1.29 eV at a charge of +1. By these runs that charge is never stable.", "O₂ is taken as no richer than at 1000 K and 1 bar, and all else is at 0 K. With the Fermi level less than 3.41 eV above the valence-band top its energy is below zero, so it would form until it had pushed the Fermi level back.", "HSE06 often makes so wide a gap too narrow, by a few tenths of an eV or, in the widest, by over 2 eV, so levels may lie further from one edge or both than is given, and one just inside the true gap may be missed. The edges' error also passes into the formation energies of charged states, and of those with a shallow or localised carrier."]}, "run_times": {"this_property": ["Our DFT code, r²SCAN single point (11 atoms, 75 k-points): 4 s on 4 vCPUs (AMD EPYC).", "Our DFT code, HSE06 single point with band energies (11 atoms, 36 k-points, bands at 2 k-points): 18 s on 16 vCPUs (AMD EPYC).", "Our DFT code, r²SCAN single point with band energies (11 atoms, 150 k-points, bands at 4 k-points): 4 s on 4 vCPUs (AMD EPYC).", "Our DFT code, r²SCAN DFPT Γ-point phonons, permittivity and Born charges with their ground state (11 atoms, 75 k-points, 75-point k-mesh for the density and further k-points of its own for the field's response): 20 s on 16 vCPUs (AMD EPYC).", "pydefect, finite-size charge corrections, 12 runs: 2 to 3 s each on 4 vCPUs (Intel Xeon), summing to 25 s.", "Its runs, timed or not, include those on the perfect crystal, and any on an element, but not those behind its hull of competing phases."]}}